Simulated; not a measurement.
{"formula": "KTl2InF6", "space_group": "I4/m", "property": "electric field gradients and quadrupole couplings", "method": {"name": "r²SCAN", "program": "dft", "known_error": "In our tests on 74 crystals, 83 quadrupole couplings of various elements lay typically 10% from the measured ones, and within 25% four times in five, though small ones can be far off."}, "notes": ["The gradients are for atoms at rest. Vzz is the tensor's principal value of largest size. A coupling is the size of eQVzz/h, for the isotope's tabulated quadrupole moment Q (Stone, IAEA, INDC(NDS)-0833, 2021). A site's number counts its element's sites in the structure's order.", "Spin–orbit coupling is left out, which can move the gradients at and beside Tl and In. In our tests it moved some heavy elements' by next to nothing, and Bi's in Bi₂Se₃ by over half.", "We haven't compared a gradient at Tl with measurement, so the known error doesn't cover it.", "The remaining notes are on the crystal's structure and ground state.", "Without spin–orbit coupling, the gap in r²SCAN of a halide of Tl or Pb is typically about 10% too narrow.", "With spin–orbit coupling a gap in r²SCAN is usually too narrow, so it needn't be nearer the real one than the gap without."], "structure": {"cell": {"a": 6.312, "c": 9.26}, "sites": [["K", "2a", 0, 0, 0], ["Tl", "4d", 0, 0.5, 0.25], ["In", "2b", 0, 0, 0.5], ["F", "4e", 0, 0, 0.2751], ["F", "8h", 0.2059, 0.3508, 0]], "relaxed_in": "r²SCAN", "starting_structure": "a calculated one, made by putting other elements into a structure from the Materials Project or the Crystallography Open Database and relaxing it with the learned potential PET-OMat"}, "values": {"sites": {"K": {"Vzz_1e21_V_per_m2": -0.032, "asymmetry": 0.0, "isotope": "39K", "quadrupole_coupling_size_MHz": 0.047, "highest_NQR_line_MHz": 0.024}, "Tl": {"Vzz_1e21_V_per_m2": -9.17, "asymmetry": 0.0}, "In": {"Vzz_1e21_V_per_m2": 0.188, "asymmetry": 0.0, "Vzz_axis": "along c (towards a neighbouring F)", "isotope": "115In", "quadrupole_coupling_size_MHz": 3.5, "highest_NQR_line_MHz": 0.584}, "F1": {"Vzz_1e21_V_per_m2": 5.76, "asymmetry": 0.0}, "F2": {"Vzz_1e21_V_per_m2": 6.25, "asymmetry": 0.3}}}, "ground_state": {"method": "r²SCAN", "program": "dft", "energy_above_hull_meV_per_atom": 0, "magnetic_order": "none"}, "notes_on_the_results": {"notes": ["By Löwdin's projections, In's p orbital along the axis of Vzz holds 0.34 electrons, and the two across it 0.35 each on average. These counts move charge from anions to cations, so they compare only between sites with like neighbours, and to about 0.03 electron. In our tests an imbalance of under 0.2 electron followed the gradient poorly."]}, "run_times": {"this_property": ["r²SCAN single point with electric field gradients (10 atoms, 6×6×6 k-mesh): 16 s on 4 vCPUs (Intel Xeon).", "r²SCAN single point (10 atoms, 6×6×6 k-mesh): 15 s on 4 vCPUs (Intel Xeon).", "Together these used 2.1 vCPU-minutes."]}}